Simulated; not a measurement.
{"formula": "C19H16N2", "space_group": "P-1", "property": "effective masses", "method": {"name": "r²SCAN+rVV10 without spin–orbit coupling or phonons, as the bare bands' conductivity masses, averaged over each edge's carriers at 300 K", "program": "The DFT code and BoltzTraP2 26.3.1"}, "notes": ["A carrier's mass is the harmonic mean over directions.", "The distance to the next band is the least at one k-point, among the states within 0.1 eV of the edge.", "A density-of-states mass gives the effective density of states at 300 K, and can lie under the conductivity mass where a band isn't parabolic.", "Values are capped at 50 mₑ. A heavier mass is only rough, and the interpolation's noise can make it far too light.", "Coordinates of k are in the reciprocal axes of the conventional cell.", "The remaining notes are on the crystal's structure and ground state.", "In a crystal of molecules, the gap in r²SCAN+rVV10 was typically 35 to 45% narrower than by G₀W₀ in our tests."], "caution": "Some of these results are doubtful; see the notes after them.", "structure": {"cell": {"a": 4.565, "b": 12.574, "c": 11.991, "alpha": 100.93, "beta": 91.66, "gamma": 95.74}, "sites": [["C", "2i", -0.0344, 0.2972, 0.0282], ["C", "2i", 0.0183, 0.0489, 0.697], ["C", "2i", 0.055, 0.6071, 0.745], ["C", "2i", 0.0717, 0.9573, 0.745], ["C", "2i", 0.0686, 0.2947, 0.2259], ["C", "2i", 0.08, 0.2475, 0.1112], ["C", "2i", 0.1648, 0.6069, 0.9415], ["C", "2i", 0.1277, 0.1323, 0.3159], ["C", "2i", 0.1768, 0.5577, 0.8273], ["C", "2i", 0.1778, 0.1503, 0.7342], ["C", "2i", 0.2491, 0.6826, 0.4333], ["C", "2i", 0.1925, 0.2427, 0.3142], ["C", "2i", 0.2939, 0.9691, 0.8304], ["C", "2i", 0.2857, 0.0898, 0.3988], ["C", "2i", 0.3235, 0.4556, 0.7946], ["C", "2i", 0.3942, 0.1597, 0.8201], ["C", "2i", 0.4682, 0.7467, 0.5223], ["C", "2i", 0.3912, 0.303, 0.3996], ["C", "2i", 0.4533, 0.0701, 0.8676], ["H", "2i", -0.021, 0.26, 0.9395], ["H", "2i", 0.0276, 0.7046, 0.4524], ["H", "2i", 0.0628, 0.5702, 0.6558], ["H", "2i", 0.1364, 0.2192, 0.6961], ["H", "2i", 0.2481, 0.5952, 0.4291], ["H", "2i", 0.1807, 0.1724, 0.0869], ["H", "2i", 0.2578, 0.5691, 0.0067], ["H", "2i", 0.2984, 0.7006, 0.3497], ["H", "2i", 0.2546, 0.3962, 0.8471], ["H", "2i", 0.2955, 0.9311, 0.4341], ["H", "2i", 0.3441, 0.8997, 0.8661], ["H", "2i", 0.2732, 0.4181, 0.7055], ["H", "2i", 0.3705, 0.9206, 0.0676], ["H", "2i", 0.4789, 0.7621, 0.1491], ["H", "2i", 0.4455, 0.3894, 0.4024], ["H", "2i", 0.4367, 0.5264, 0.1934], ["N", "2i", 0.1995, 0.9813, 0.3882], ["N", "2i", 0.5156, 0.854, 0.5233]], "relaxed_in": "r²SCAN+rVV10", "starting_structure": "a measured one from the Crystallography Open Database"}, "values": {"electron_mass_mₑ": 2.8, "electron_masses_by_direction_mₑ": {"at 3° from a": 1.2, "at 20° from the normal to the ac plane": 5.8, "at 20° from c": 17}, "electron_density_of_states_mass_mₑ": 3.7, "effective_density_of_conduction_states_at_300_K_per_cm3": 1.8e+20, "conduction_bottom_at": "Γ", "distance_to_the_next_conduction_band_eV": 0.01, "hole_mass_mₑ": 9.1, "hole_masses_by_direction_mₑ": {"at 2° from a": 3.3, "at 3° from c": 37, "normal to the ac plane": "over 50"}, "hole_density_of_states_mass_mₑ": 6.5, "effective_density_of_valence_states_at_300_K_per_cm3": 4.2e+20, "valence_top_at": "zone-boundary point k = (0.5, 0, 0)", "distance_to_the_next_valence_band_eV": 0.08}, "ground_state": {"method": "r²SCAN+rVV10", "program": "dft", "energy_above_hull_meV_per_atom": 135, "magnetic_order": "none"}, "notes_on_the_results": {"notes": ["Holes, whose edge lies at the zone-boundary point k = (0.5, 0, 0): 3.30 mₑ at 2° from a, 36.6 at 3° from c and 1200 normal to the ac plane, with a harmonic mean of 9.06. Their density-of-states mass, with all bands and valleys, is 6.50 mₑ. At the edge's own wavevector, the next band lies 0.10 eV lower. Among the states within 0.1 eV of the edge, that vertical distance falls to about 0.08 eV.", "The remaining notes are on the crystal's structure and ground state.", "Its volume ends 8% smaller than in the measured structure from which it began. The calculation leaves out thermal and zero-point expansion."], "on_the_method": {"known_error": "We have no test on crystals of molecules or on bands as narrow as its holes', whose masses depend strongly on the functional, and whose real carriers often hop as small polarons."}}, "run_times": {"this_property": ["r²SCAN+rVV10 single point with band energies, 6 runs (74 atoms, 16 k-points): from 13 s (bands at 46 k-points) to 1.8 min (bands at 296 k-points) on 16 vCPUs, summing to 6.3 min.", "BoltzTraP2, band interpolation and Boltzmann transport (74 atoms, 6 bands, 568 irreducible k-points): 5 s on 4 vCPUs (AMD EPYC).", "Together these used 1.7 vCPU-hours."]}}